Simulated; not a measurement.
{"material": "amorphous SiO₂/largely crystalline HfO₂ with an oxide layer of 50% La and 50% Sc", "family": "dipole layers between amorphous silica and largely crystalline hafnia", "design": {"dopant": "La", "codopant": "Sc", "share": 50}, "added_cations_1e14_per_cm2": {"La": 3.63, "Sc": 3.63}, "method": "Learned potentials made this structure. NEP89 quenched the two films, and PET-MAD relaxed them, and then, with every mass set to 25 u, melted the middle of the stack at 5000 K, held it at 3200 K for 4.5 ps, cooled it to 1400 K in 9 ps and then to 100 K, and relaxed it. r²SCAN at 500 eV (PAW, Γ point, dipole correction) then relaxed it for up to 12 steps, towards 0.12 eV/Å. Atoms tagged 0 stayed where the potentials put them, and those tagged 2 moved as one body. The undoped stacks' and crystalline oxides' values were calculated beforehand in the DFT code, with the same PAW files. A threshold shift is the vacuum step of a blank, which is the same stack with a layer of HfO₂, less this stack's.", "check_against_measurements": "This method missed its check: for six elements, differences between mean shifts were 0.32 V off, where 0.25 was allowed and predicting no change gives 0.44. That supports a large change's direction, and not its size. The other quantities are unchecked. Measured with Sc alone, in other stacks: −0.05 V for a whole film of its oxide, with fixed charge taken out (Adachi et al., ECS Transactions 11(4), 157, 2007).", "limits": "There is no silicon channel, gate metal or fixed charge, and the layer was put at the interface by hand. The potentials have no explicit long-range electrostatics. PET-MAD's energies favour large dipoles more than r²SCAN's do, so it probably exaggerates differences between layers. The slab's free faces can set its gap. The melt's height is fixed by an assumed volume for each oxide, which the added thickness mostly repeats.", "note": "This is one small glass. Its step scatters from glass to glass by 0.6 to 1.2 V, depending on the layer, so only the mean of many is a prediction. A state's shares are as the DFT code divides it among the atoms, and another division would give other shares.", "zero_of_the_shifts": "The blank only adds HfO₂ to HfO₂, which should shift nothing, yet its vacuum step lies 0.26 ± 0.05 V from that of the stack with no layer, for an unknown cause. So the zero of these shifts is unsure by about that much, and those from the blank were mostly more negative than the measured ones.", "threshold_shift_of_all_cells_V": {"mean": -0.437, "standard_error": 0.065, "cells": 128, "mean_from_the_stack_with_no_layer": -0.172}, "r2SCAN": {"vacuum_step_hafnia_less_silica_eV": -1.21, "slab_gap_eV": 4.108, "highest_filled_state_shares": {"O": 0.96, "Si": 0.0, "Hf": 0.03, "Sc": 0.01, "La": 0.0}, "lowest_empty_state_shares": {"O": 0.36, "Si": 0.0, "Hf": 0.35, "Sc": 0.1, "La": 0.18}, "threshold_shift_V": 0.259, "largest_force_left_eV_per_angstrom": 0.427, "dopants": {"La": {"effective_coordination_number": 5.35, "oxygen_bond_angstrom": 2.431, "share_of_its_oxygens_on_Si": 0.42, "share_of_its_oxygens_on_Hf": 0.62}, "Sc": {"effective_coordination_number": 4.76, "oxygen_bond_angstrom": 2.057, "share_of_its_oxygens_on_Si": 0.28, "share_of_its_oxygens_on_Hf": 0.83}}, "Si_O_Si_bridges": 42, "oxygens_on_one_Si": 12, "O_O_bonds": 0}, "structure_from_the_learned_potentials": {"cell_angstrom": [10.5, 10.5, 29.0], "elements": "O O O O Si O O Si O O O Si O O Si O O Si O O O O O O O O O O Si O Si O Si O O Si O Si O O O O Si O Si O O Si O O Si Si Si O O Si O O O O O Si Si O Si Si O Si Si Si O O O O O O O O O O Hf Hf Hf Hf Hf O Hf O O Hf Hf O O O O O O O O Hf O O O Hf Hf O Hf O O Hf Hf O Hf O O Hf O O O O O O Hf O O Hf Hf Hf O O Hf Hf Hf O Hf O O O O O O O O O Sc O O Sc O O O O O Sc La O La O La O O O Sc La", "tags": "01000010101100001000110010110110011101110110101010101000111111100011011021212121222121112212122222112212122111122221211112211211211122221111122111111111111111111111", "positions_angstrom": [[1.927, 1.31, 7.607], [9.023, 10.276, 12.362], [3.949, 4.829, 5.836], [0.362, 1.265, 5.486], [1.901, 1.433, 5.975], [4.692, 8.739, 5.352], [5.126, 5.463, 10.281], [2.369, 4.428, 5.966], [2.022, 9.938, 13.263], [0.579, 6.617, 7.41], [1.379, 6.397, 11.207], [3.762, 4.576, 13.985], [9.398, 4.539, 7.187], [5.057, 4.369, 8.037], [8.849, 8.543, 6.032], [2.846, 0.21, 5.46], [1.824, 7.384, 13.565], [0.757, 1.27, 8.724], [10.086, 7.746, 5.311], [2.122, 8.178, 5.831], [7.33, 1.02, 10.634], [8.191, 5.854, 13.916], [7.41, 8.107, 5.399], [7.438, 3.297, 8.413], [3.498, 3.458, 10.433], [5.612, 6.641, 6.646], [5.09, 8.043, 9.687], [3.898, 7.161, 11.848], [5.364, 5.053, 6.606], [0.465, 1.37, 14.296], [3.702, 2.64, 11.845], [6.166, 9.104, 7.47], [8.04, 3.655, 6.935], [2.352, 2.028, 12.493], [10.457, 5.028, 9.507], [9.662, 8.915, 8.984], [9.86, 1.13, 7.919], [2.17, 8.719, 14.375], [4.646, 1.278, 11.614], [0.465, 2.226, 9.932], [2.357, 2.89, 5.413], [8.395, 9.371, 9.908], [7.772, 5.69, 12.359], [6.804, 4.389, 6.125], [1.919, 1.021, 13.696], [1.598, 4.3, 7.422], [6.639, 6.752, 11.774], [5.981, 8.136, 6.162], [6.946, 4.421, 16.142], [1.528, 5.65, 5.212], [5.728, 1.223, 10.361], [9.491, 1.085, 6.332], [4.835, 4.05, 9.607], [8.904, 10.156, 5.88], [3.611, 9.394, 7.658], [0.962, 7.053, 5.893], [4.548, 3.466, 13.003], [10.198, 7.624, 9.774], [9.174, 5.879, 11.499], [0.452, 9.964, 9.037], [5.798, 2.804, 10.006], [7.838, 10.027, 11.285], [5.238, 6.944, 10.913], [8.875, 8.168, 7.606], [4.966, 9.235, 8.549], [0.256, 5.11, 7.925], [2.608, 5.031, 12.94], [10.42, 6.297, 10.569], [3.306, 9.262, 6.059], [2.478, 6.529, 12.36], [5.157, 0.183, 9.292], [8.444, 2.309, 6.112], [2.626, 6.745, 23.726], [2.742, 0.501, 20.094], [2.622, 1.496, 23.729], [5.532, 2.069, 15.267], [6.124, 9.185, 23.785], [1.083, 10.15, 18.134], [4.371, 1.536, 21.775], [5.829, 5.119, 20.081], [9.625, 5.374, 22.255], [4.374, 2.789, 23.359], [0.875, 8.038, 23.357], [8.32, 5.92, 15.877], [7.873, 8.038, 23.357], [7.1, 1.433, 13.299], [10.11, 4.234, 18.668], [9.931, 2.084, 18.179], [7.873, 1.538, 21.774], [0.874, 2.788, 23.358], [0.842, 1.149, 19.517], [2.625, 9.186, 23.789], [9.675, 0.324, 20.194], [0.876, 4.259, 21.969], [0.87, 1.537, 21.773], [2.625, 3.937, 23.787], [9.623, 6.742, 23.727], [7.872, 6.788, 21.772], [0.932, 5.702, 18.21], [1.215, 6.908, 19.642], [6.122, 6.745, 23.727], [9.624, 3.934, 23.78], [3.031, 8.102, 19.372], [2.627, 0.124, 22.26], [10.007, 9.134, 17.281], [6.124, 1.496, 23.729], [6.124, 5.374, 22.256], [5.844, 0.249, 20.02], [9.657, 5.655, 20.142], [8.144, 7.424, 19.604], [4.379, 9.806, 19.069], [7.874, 9.511, 21.969], [6.124, 0.125, 22.259], [9.625, 9.182, 23.78], [6.125, 3.936, 23.784], [10.302, 2.311, 16.176], [4.372, 6.786, 21.77], [8.132, 9.268, 18.285], [7.414, 4.113, 12.207], [3.157, 3.873, 15.293], [5.133, 8.844, 17.431], [4.374, 4.259, 21.97], [4.374, 8.036, 23.357], [6.452, 9.511, 11.904], [4.786, 5.956, 17.744], [7.875, 2.789, 23.358], [8.677, 0.572, 14.185], [6.451, 4.567, 18.098], [4.374, 9.509, 21.97], [2.815, 5.488, 20.174], [3.969, 2.405, 16.332], [4.563, 6.684, 19.599], [9.626, 0.124, 22.257], [0.878, 9.51, 21.97], [2.625, 5.374, 22.257], [7.874, 4.261, 21.968], [6.61, 7.134, 15.796], [3.899, 0.662, 17.644], [7.228, 9.937, 15.024], [10.119, 8.06, 19.139], [1.292, 3.136, 19.446], [9.625, 1.492, 23.73], [0.873, 6.785, 21.772], [6.14, 7.911, 19.8], [4.696, 7.033, 15.991], [4.681, 5.784, 14.437], [4.932, 3.154, 18.013], [7.007, 8.832, 16.649], [1.222, 9.015, 15.684], [9.51, 0.326, 16.237], [7.985, 3.564, 18.898], [3.118, 0.994, 14.843], [8.71, 2.511, 14.885], [2.285, 0.04, 16.613], [7.826, 1.25, 19.258], [1.757, 1.991, 16.756], [5.331, 10.447, 13.755], [9.152, 7.742, 16.202], [3.602, 3.048, 19.887], [9.785, 4.31, 16.632], [7.831, 6.207, 18.096], [3.693, 8.656, 14.966], [6.914, 3.183, 14.212], [8.657, 3.03, 10.236]]}, "structure_after_r2SCAN": {"cell_angstrom": [10.5, 10.5, 29.0], "elements": "O O O O Si O O Si O O O Si O O Si O O Si O O O O O O O O O O Si O Si O Si O O Si O Si O O O O Si O Si O O Si O O Si Si Si O O Si O O O O O Si Si O Si Si O Si Si Si O O O O O O O O O O Hf Hf Hf Hf Hf O Hf O O Hf Hf O O O O O O O O Hf O O O Hf Hf O Hf O O Hf Hf O Hf O O Hf O O O O O O Hf O O Hf Hf Hf O O Hf Hf Hf O Hf O O O O O O O O O Sc O O Sc O O O O O Sc La O La O La O O O Sc La", "tags": "01000010101100001000110010110110011101110110101010101000111111100011011021212121222121112212122222112212122111122221211112211211211122221111122111111111111111111111", "positions_angstrom": [[1.927, 1.31, 7.607], [9.147, 10.394, 12.373], [3.949, 4.829, 5.836], [0.362, 1.265, 5.486], [1.901, 1.433, 5.975], [4.692, 8.739, 5.352], [5.069, 5.465, 10.279], [2.369, 4.428, 5.966], [2.067, 9.978, 13.141], [0.579, 6.617, 7.41], [1.064, 6.415, 11.449], [3.702, 4.545, 13.91], [9.398, 4.539, 7.187], [5.057, 4.369, 8.037], [8.849, 8.543, 6.032], [2.846, 0.21, 5.46], [1.857, 7.415, 13.671], [0.757, 1.27, 8.724], [10.086, 7.746, 5.311], [2.122, 8.178, 5.831], [7.415, 1.066, 10.582], [8.5, 6.326, 13.597], [7.41, 8.107, 5.399], [7.438, 3.297, 8.413], [3.487, 3.405, 10.308], [5.612, 6.641, 6.646], [5.01, 8.061, 9.687], [3.696, 7.14, 11.75], [5.364, 5.053, 6.606], [0.615, 1.524, 14.183], [3.714, 2.616, 11.726], [6.166, 9.104, 7.47], [8.04, 3.655, 6.935], [2.357, 1.998, 12.315], [10.53, 5.038, 9.508], [9.698, 8.952, 8.967], [9.86, 1.13, 7.919], [2.206, 8.832, 14.304], [4.707, 1.276, 11.568], [0.441, 2.262, 9.903], [2.357, 2.89, 5.413], [8.474, 9.375, 9.957], [7.697, 5.913, 12.243], [6.804, 4.389, 6.125], [2.035, 1.055, 13.588], [1.598, 4.3, 7.422], [6.453, 6.887, 11.795], [5.981, 8.136, 6.162], [7.269, 4.785, 15.869], [1.528, 5.65, 5.212], [5.804, 1.242, 10.328], [9.491, 1.085, 6.332], [4.842, 4.047, 9.591], [8.904, 10.156, 5.88], [3.611, 9.394, 7.658], [0.962, 7.053, 5.893], [4.467, 3.487, 12.881], [10.327, 7.666, 9.681], [8.855, 5.942, 11.058], [0.49, 10.004, 9.036], [5.844, 2.85, 10.049], [7.958, 10.122, 11.307], [5.086, 6.951, 10.893], [8.875, 8.168, 7.606], [4.966, 9.235, 8.549], [0.256, 5.11, 7.925], [2.496, 5.032, 12.944], [10.314, 6.342, 10.492], [3.306, 9.262, 6.059], [2.33, 6.53, 12.405], [5.223, 0.191, 9.269], [8.444, 2.309, 6.112], [3.024, 7.368, 23.379], [3.188, 1.052, 19.715], [3.02, 2.119, 23.382], [5.656, 2.34, 15.103], [6.521, 9.808, 23.437], [1.425, 10.234, 17.989], [4.769, 2.158, 21.427], [6.25, 5.777, 19.742], [10.022, 5.997, 21.907], [4.772, 3.412, 23.012], [1.273, 8.66, 23.009], [8.584, 6.32, 15.554], [8.27, 8.661, 23.009], [7.332, 1.652, 13.236], [10.554, 4.81, 18.331], [10.319, 2.686, 17.862], [8.271, 2.161, 21.427], [1.272, 3.41, 23.01], [1.314, 1.624, 18.97], [3.022, 9.809, 23.441], [10.134, 0.898, 19.792], [1.273, 4.882, 21.621], [1.268, 2.16, 21.425], [3.022, 4.56, 23.439], [10.02, 7.365, 23.379], [8.269, 7.411, 21.424], [1.267, 6.386, 17.854], [1.542, 7.582, 19.333], [6.52, 7.367, 23.379], [10.022, 4.556, 23.432], [3.338, 8.676, 19.244], [3.024, 0.747, 21.912], [10.198, 9.525, 17.111], [6.521, 2.118, 23.382], [6.522, 5.997, 21.908], [6.29, 0.853, 19.746], [10.014, 6.115, 19.803], [8.328, 7.922, 19.347], [4.832, 10.24, 19.022], [8.271, 10.134, 21.621], [6.522, 0.747, 21.912], [10.022, 9.805, 23.433], [6.522, 4.559, 23.436], [10.631, 2.729, 15.905], [4.77, 7.408, 21.422], [8.295, 9.673, 18.072], [7.356, 4.333, 12.322], [3.068, 3.828, 15.208], [5.244, 8.719, 17.428], [4.771, 4.882, 21.622], [4.771, 8.659, 23.009], [6.581, 9.642, 11.966], [4.928, 6.093, 17.467], [8.272, 3.412, 23.01], [8.862, 0.804, 14.175], [6.759, 4.969, 17.83], [4.772, 10.132, 21.623], [3.157, 6.102, 19.829], [4.178, 2.541, 16.297], [4.882, 7.249, 19.136], [10.023, 0.747, 21.91], [1.276, 10.133, 21.623], [3.022, 5.997, 21.909], [8.271, 4.883, 21.62], [6.728, 7.4, 15.388], [4.462, 0.713, 17.279], [7.394, 10.273, 15.103], [10.261, 8.52, 18.979], [1.712, 3.702, 19.039], [10.022, 2.115, 23.382], [1.271, 7.408, 21.425], [6.368, 8.582, 19.652], [4.841, 7.136, 15.74], [4.672, 5.726, 14.344], [5.306, 3.42, 17.79], [7.169, 8.924, 16.551], [1.273, 9.273, 15.561], [9.737, 0.777, 16.237], [8.354, 4.095, 18.573], [3.24, 1.071, 14.716], [8.948, 2.791, 14.807], [2.732, -0.059, 16.521], [8.25, 1.745, 18.856], [2.106, 1.946, 16.887], [5.534, 10.679, 13.756], [9.256, 8.182, 15.974], [3.929, 3.714, 19.616], [10.137, 4.805, 16.276], [7.902, 6.796, 17.741], [3.709, 8.826, 14.972], [7.092, 3.419, 14.176], [8.679, 3.145, 10.244]]}, "run_times": ["melt and quench of 2 cells with the learned potential PET-MAD, 64 runs (164 atoms): 2,180 to 5,998 s each on 4 vCPUs (AMD EPYC, Intel Xeon).", "r²SCAN relaxation, 128 runs (164 atoms): 141 to 934 s each on 16 vCPUs (AMD EPYC, Intel Xeon).", "HSE06 single point, 4 runs (164 atoms): 595 to 769 s each on 16 vCPUs (AMD EPYC, Intel Xeon)."]}